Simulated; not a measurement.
{"molecule": "Hf(NCO)", "what": "How (isocyanato)hafnium ionises, takes up an electron and breaks into ions, in the gas", "formula": "CHfNO", "ligands": {"NCO": "isocyanato"}, "about": "Each species is calculated as one molecule in vacuum, in its lowest form found. Molecules are chosen to fill series, and some have never been made.", "series": ["The ions of M(NCO), in the gas", "The ions of HfX, in the gas", "The ions of Hf(NCO)ₙ, in the gas", "Ions by the loss of NCO from M(NCO), in the gas", "Ions by the loss of X from HfX, in the gas", "Ions by the loss of NCO from Hf(NCO)ₙ, in the gas"], "method": {"program": "PySCF 2.15.1, with density fitting. Our own code converges most of its orbitals, by direct minimisation, moves the atoms, and does some of its sums in a faster order.", "structures": "Relaxed in ωB97X-D3(BJ) and def2-TZVP (def2-SVP on C and H past 12 atoms), with core potentials beyond Kr, and with diffuse s and p functions for an anion. Differences of its forces gave the harmonic vibrations. Hirshfeld's charges and spins rest on spherical, spin-restricted Hartree–Fock atoms in their ground configurations, with fractional fillings.", "search": "A neutral's shapes, conformers and spins were searched with the learned potential OrbMol-v2, and then with DFT. Each ion was relaxed in its likely spins, first in def2-SVP, from the neutral's structure, from forms that the potential proposed and, with up to 8 atoms, from stretched and bent ones. It's the lowest form that any start reached, even if its bonds changed. Other isomers weren't searched for, and may lie lower.", "energies": "Differences of single points on those structures, with all electrons and scalar relativity (X2C), in x2c-TZVPPall with diffuse s, p and d functions (on H, x2c-TZVPall with a diffuse s). Each electronic state is the lowest found in ωB97X-D3(BJ), and the other methods start from it. Open shells are unrestricted, and so is a singlet where that was found to lower it. The main method is ωB97M-V, whose VV10 term is added after convergence, and B2GP-PLYP is a double hybrid. Each species has the spin that is lowest in ωB97M-V, unless all three other functionals put another lower. PBE0, and r²SCAN more so, tend to spread a hole or an extra electron too widely, which makes such ions too stable. An anion counts only if it holds its electron, in ωB97M-V and at its own structure, since the energy of one that doesn't depends on the basis.", "CCSD(T)": "On BHandHLYP's determinant of the same state, in x2c-QZVPPall with diffuse s to f functions (on H, x2c-TZVPPall with diffuse s and p). The empty orbitals are cut to the natural ones with fillings over about 10⁻⁴, and MP2 adds the rest. The valence is correlated, with the outer core of groups 1 to 12 and the filled d shell of groups 13 and 14. It isn't extrapolated to a complete basis.", "shared_terms": "Every method's value includes the same spin–orbit shift, from two-component X2C with Boettger's screening, in a split-valence basis, with 30% exact and 70% non-collinear Slater exchange, whose spin part is scaled where a transition metal's spin would otherwise change. In tests that scaling itself lowered a state by up to 0.14 eV (2% of an ionisation energy), and which states had it isn't recorded. The shift can also miss much of a degenerate level's lowering, which matters most in small radicals of heavy metals. Adiabatic values and thresholds are for 0 K, with the same unscaled zero-point energies. Vertical ones have none. An affinity is positive where the anion lies below the neutral.", "neutrals_whose_search_was_refined_in_PBE0-D3(BJ)_in_dft": ["NCO"]}, "checks_against_measurements": ["On 24 measured vertical ionisation energies of transition metals' compounds (d⁰ and d¹⁰ halides and oxides, metallocenes and two carbonyls), ωB97M-V is off by a mean of 0.22 eV (2.3%), which passes the limit of 5% that was set beforehand, as do its trends. It had no case like this one, so this counts as unchecked.", "On 23 measured adiabatic ionisation energies of transition metals' compounds (small oxides, carbonyls, Cp compounds and three monofluorides), ωB97M-V is off by a mean of 0.22 eV (2.9%), which passes the limit of 5% that was set beforehand, as do its trends. It had no case like this one, so this counts as unchecked.", "On 36 measured adiabatic electron affinities of transition metals' compounds (mostly oxides and carbonyls, with only two halides), ωB97M-V is off by a mean of 0.20 eV (9.8%), which passes the limit of 12% that was set beforehand, as do its trends. It had no case like this one, so this counts as unchecked.", "On 14 measured vertical detachment energies (two thirds of them of metal halides' closed-shell anions), ωB97M-V is off by a mean of 0.13 eV (2.7%), but that is too few to judge. It gave no value for 1 more. Its mean signed error is -2.0%, and its largest is 0.22 eV. Its differences between related molecules are 17% off, and 5 of the 5 that are clearly not zero have the right sign. The other methods' mean errors are PBE0-D3(BJ) 11.1% on 14, r²SCAN-D4 15.0% on 14, B2GP-PLYP-D3(BJ) 5.4% on 14, CCSD(T) 1.2% on 14.", "On 16 measured thresholds of dissociative ionisation (of halomethanes, three hydrides and three carbonyls), ωB97M-V is off by a mean of 0.25 eV (2.1%), which passes the limit of 3% that was set beforehand, as do its trends. It had no case like this one, so this counts as unchecked.", "Vertical affinities and the other thresholds have no check of their own."], "check_of_the_search": "120 of these molecules, of up to 25 atoms, were drawn at random and calculated again from other starts, with twice the search. Of 63 main-group ones, 59 kept their ionisation energies and adiabatic affinity within 0.05 eV (about 0.5% of an ionisation energy), and in 1 a value changed by over 0.2 eV or only one search found the ion. Of 57 with a transition metal, 54 kept their ionisation energies and adiabatic affinity within 0.05 eV (about 0.5% of an ionisation energy), and in none a value changed by over 0.2 eV or only one search found the ion.", "check_in_a_second_code": "Psi4 1.11 repeated ωB97M-V's single points for 56 small molecules drawn at random, from its own first guess and with no search for the electronic state. Of 99 adiabatic ionisation energies and affinities, 88 agree within 0.02 eV (about 0.2% of an ionisation energy, or 1% of an affinity), and 9 differ by over 0.1 eV. In 8 of those Psi4's total energies are the higher, as they would be if it stopped in a higher state. The median difference is 0.3 meV. ", "doubts": ["One determinant may give only part of the spin–orbit lowering of the free Hf, so thresholds that produce it may be too high.", "One determinant may give only part of the spin–orbit lowering of the free Hf⁺, so thresholds that produce it may be too high.", "Some of these results are doubtful; see the notes after them."], "ionisation": {"vertical_ionisation_energy": {"eV": {"ωB97M-V": 6.95, "PBE0-D3(BJ)": 6.89, "r²SCAN-D4": 6.79, "B2GP-PLYP-D3(BJ)": 6.93, "CCSD(T)": 7.02}, "agreement": "They agree on its sign, and span 0.23 eV (3% of ωB97M-V's).", "of_which_eV": {"spin–orbit": 0.13}}, "adiabatic_ionisation_energy": {"eV": {"ωB97M-V": 6.7, "PBE0-D3(BJ)": 6.65, "r²SCAN-D4": 6.59, "B2GP-PLYP-D3(BJ)": 6.7, "CCSD(T)": 6.78}, "agreement": "They agree on its sign, and span 0.19 eV (3% of ωB97M-V's).", "of_which_eV": {"zero-point": 0.01, "spin–orbit": 0.13}}, "the_ion's_relaxation_from_the_neutral's_structure_in_ωB97M-V_eV": -0.27, "the_orbital_that_is_emptied_in_ωB97M-V": {"percent_on": {"Hf 5d": 90, "beyond the free atoms' filled and partly filled shells": 10}, "rms_radius_Å": 1.4, "note": "One of the two states is a broken-symmetry singlet, which can make this orbital too local.", "without_that_electron_it_is_a": "singlet"}}, "attachment": {"vertical_electron_affinity": {"eV": {"ωB97M-V": 0.33, "PBE0-D3(BJ)": 0.59, "r²SCAN-D4": 0.68, "B2GP-PLYP-D3(BJ)": 0.41, "CCSD(T)": 0.45}, "agreement": "They agree on its sign, and span 0.35 eV (106% of ωB97M-V's).", "of_which_eV": {"spin–orbit": 0.0}}, "adiabatic_electron_affinity": {"eV": {"ωB97M-V": 0.42, "PBE0-D3(BJ)": 0.61, "r²SCAN-D4": 0.69, "B2GP-PLYP-D3(BJ)": 0.46, "CCSD(T)": 0.52}, "agreement": "They agree on its sign, and span 0.27 eV (64% of ωB97M-V's).", "of_which_eV": {"zero-point": 0.01, "spin–orbit": -0.03}}, "anion's_vertical_detachment_energy": {"eV": {"ωB97M-V": 0.6, "PBE0-D3(BJ)": 0.83, "r²SCAN-D4": 0.92, "B2GP-PLYP-D3(BJ)": 0.66, "CCSD(T)": 0.67}, "agreement": "They agree on its sign, and span 0.32 eV (53% of ωB97M-V's).", "of_which_eV": {"spin–orbit": -0.04}}, "the_ion's_relaxation_from_the_neutral's_structure_in_ωB97M-V_eV": -0.1, "the_extra_electron's_orbital_in_the_relaxed_anion_in_ωB97M-V": {"percent_on": {"Hf 5d": 88, "beyond the free atoms' filled and partly filled shells": 9}, "rms_radius_Å": 1.8, "without_that_electron_it_is_a": "doublet"}}, "breaking": {"a_threshold_is": "The least energy that an electron has to bring, for two parts at rest in their lowest forms. An ion can appear later than that, since no barrier or rate of breaking is calculated, and attachment happens only at the molecule's resonances, which aren't calculated either. A negative threshold means that the step gives out energy. To break a bond into neutrals or an ion pair, an electron usually has to excite the molecule first, which can take several eV more than the energy given. Only the breaks that are listed were calculated, and another, such as one within a ligand or the loss of H2 or HX, may need less.", "breaks": [{"parts": [{"species": "Hf", "name": "hafnium atom", "spins": {"Hf": "triplet", "Hf⁺": "doublet"}, "in_ωB97M-V_eV": {"adiabatic ionisation energy": 6.46}, "notes": ["No form of Hf⁻ was found that holds its electron and lies less than 1 eV above Hf, in ωB97X-D3(BJ) and without zero-point energy."]}, {"species": "NCO", "name": "the neutral radical of the isocyanato ligand", "spins": {"NCO": "doublet", "NCO⁺": "triplet", "NCO⁻": "singlet"}, "in_ωB97M-V_eV": {"adiabatic ionisation energy": 11.67, "adiabatic electron affinity": 3.48}}], "thresholds": [{"bond dissociation energy at 0 K": "Hf(NCO) → Hf + NCO", "eV": {"ωB97M-V": 5.23, "PBE0-D3(BJ)": 5.24, "r²SCAN-D4": 5.22, "B2GP-PLYP-D3(BJ)": 5.42, "CCSD(T)": 5.32}, "agreement": "They agree on its sign, and span 0.20 eV (4% of ωB97M-V's).", "of_which_eV": {"zero-point": -0.07, "spin–orbit": 0.07}}, {"dissociative ionisation": "e⁻ + Hf(NCO) → Hf⁺ + NCO + 2 e⁻", "eV": {"ωB97M-V": 11.69, "PBE0-D3(BJ)": 11.82, "r²SCAN-D4": 11.77, "B2GP-PLYP-D3(BJ)": 11.91, "CCSD(T)": 11.75}, "agreement": "They agree on its sign, and span 0.22 eV (2% of ωB97M-V's).", "of_which_eV": {"zero-point": -0.07, "spin–orbit": -0.11}, "dissociation_energy_of_Hf(NCO)⁺_into_these_in_ωB97M-V_eV": 4.99}, {"dissociative ionisation": "e⁻ + Hf(NCO) → Hf + NCO⁺ + 2 e⁻", "eV": {"ωB97M-V": 16.9, "PBE0-D3(BJ)": 16.96, "r²SCAN-D4": 16.95, "B2GP-PLYP-D3(BJ)": 17.13, "CCSD(T)": 17.0}, "agreement": "They agree on its sign, and span 0.23 eV (1% of ωB97M-V's).", "of_which_eV": {"zero-point": -0.1, "spin–orbit": 0.07}, "dissociation_energy_of_Hf(NCO)⁺_into_these_in_ωB97M-V_eV": 10.2}, {"dissociative attachment": "e⁻ + Hf(NCO) → Hf + NCO⁻", "eV": {"ωB97M-V": 1.75, "PBE0-D3(BJ)": 1.83, "r²SCAN-D4": 1.87, "B2GP-PLYP-D3(BJ)": 1.82, "CCSD(T)": 1.74}, "agreement": "They agree on its sign, and span 0.13 eV (7% of ωB97M-V's).", "of_which_eV": {"zero-point": -0.05, "spin–orbit": 0.07}, "dissociation_energy_of_Hf(NCO)⁻_into_these_in_ωB97M-V_eV": 2.17}, {"ion pair": "e⁻ + Hf(NCO) → Hf⁺ + NCO⁻ + e⁻", "eV": {"ωB97M-V": 8.21, "PBE0-D3(BJ)": 8.4, "r²SCAN-D4": 8.42, "B2GP-PLYP-D3(BJ)": 8.32, "CCSD(T)": 8.17}, "agreement": "They agree on its sign, and span 0.25 eV (3% of ωB97M-V's).", "of_which_eV": {"zero-point": -0.05, "spin–orbit": -0.11}}]}], "notes": ["In ωB97M-V the lowest dissociative ionisation here is e⁻ + Hf(NCO) → Hf⁺ + NCO + 2 e⁻, at 11.69 eV. It's the lowest in the other methods too."]}, "structures": [{"species": "Hf(NCO)", "spin": "doublet", "⟨S²⟩_in_ωB97M-V": 0.77, "spins_relaxed": ["doublet", "quartet"], "starts_relaxed": {"by the learned potential": 34, "by DFT": 10}, "in_ωB97X-D3(BJ)": {"parts": [{"part": "Hf", "count": 1, "Hirshfeld_charge_e": 0.28, "Hirshfeld_spin": 0.99}, {"part": "NCO", "count": 1, "distances_Å": {"Hf–N": 2.011}, "Hirshfeld_charge_e": -0.28, "Hirshfeld_spin": 0.01}], "zero_point_energy_eV": 0.348, "harmonic_wavenumbers_cm⁻¹": "51 53 381 659 660 1472 2336", "atoms_Å": "Hf 0.000 0.000 0.000; O -0.747 -4.005 1.611; C -0.544 -2.942 1.180; N -0.334 -1.843 0.733"}}, {"species": "Hf(NCO)⁺", "spin": "singlet", "⟨S²⟩_in_ωB97M-V": 0.25, "spins_relaxed": ["singlet", "triplet"], "electronic_energies_of_other_low_spins_over_this_one_eV": {"triplet": {"ωB97M-V": 0.48, "PBE0-D3(BJ)": 0.23, "r²SCAN-D4": 0.15, "B2GP-PLYP-D3(BJ)": 0.33}}, "starts_relaxed": {"by the learned potential": 20, "by DFT": 6}, "in_ωB97X-D3(BJ)": {"parts": [{"part": "Hf", "count": 1, "Hirshfeld_charge_e": 1.03, "Hirshfeld_spin": 0.0}, {"part": "NCO", "count": 1, "distances_Å": {"Hf–N": 1.894}, "Hirshfeld_charge_e": -0.03, "Hirshfeld_spin": 0.0}], "zero_point_energy_eV": 0.36, "harmonic_wavenumbers_cm⁻¹": "95 96 462 648 649 1487 2367", "atoms_Å": "Hf 0.000 0.000 0.000; O -0.760 -3.893 1.570; C -0.557 -2.852 1.150; N -0.339 -1.729 0.697"}}, {"species": "Hf(NCO)⁻", "spin": "triplet", "⟨S²⟩_in_ωB97M-V": 2.01, "spins_relaxed": ["singlet", "triplet", "quintet"], "electronic_energies_of_other_low_spins_over_this_one_eV": {"singlet": {"ωB97M-V": 0.24, "PBE0-D3(BJ)": 0.18, "r²SCAN-D4": 0.13, "B2GP-PLYP-D3(BJ)": 0.2, "note": "This is a mixture of spins (⟨S²⟩ is 1.01 in ωB97M-V), so the pure singlet's gap may differ much. It's probably about twice as large."}}, "starts_relaxed": {"by the learned potential": 30, "by DFT": 8}, "in_ωB97X-D3(BJ)": {"parts": [{"part": "Hf", "count": 1, "Hirshfeld_charge_e": -0.47, "Hirshfeld_spin": 1.94}, {"part": "NCO", "count": 1, "distances_Å": {"Hf–N": 2.142}, "Hirshfeld_charge_e": -0.53, "Hirshfeld_spin": 0.06}], "zero_point_energy_eV": 0.335, "harmonic_wavenumbers_cm⁻¹": "65 65 279 655 655 1396 2285", "atoms_Å": "Hf 0.000 0.000 0.000; O -0.808 -4.118 1.688; C -0.598 -3.035 1.241; N -0.388 -1.951 0.795"}}], "notes_on_the_results": {"doubts": ["In ωB97M-V, Hf(NCO)⁺ is a mixture of spins (⟨S²⟩ is 0.25, against 0.00 for a pure singlet), and no energy is corrected for that.", "In ωB97M-V, Hf⁺ is a mixture of spins (⟨S²⟩ is 0.91, against 0.75 for a pure doublet), and no energy is corrected for that.", "In ωB97M-V, Hf(NCO)⁺ at the neutral's structure is a mixture of spins (⟨S²⟩ is 0.37, against 0.00 for a pure singlet), and no energy is corrected for that."]}, "run_times": ["search over shapes, conformers and spins, with the learned potential OrbMol-v2 (4 atoms): 18 s on 4 vCPUs (AMD EPYC).", "ωB97X-D3(BJ) relaxations of a neutral species, with its vibrations, and its single points in four functionals and with spin–orbit coupling, and its ions at that structure, its Hartree–Fock orbitals and its dipole in small fields, in PySCF, 3 runs (1 to 4 atoms): 92 to 1,331 s each on 4 vCPUs (AMD EPYC).", "CCSD(T) in a quadruple-zeta basis, in PySCF, 6 runs (4 atoms): 175 to 407 s each on 8 vCPUs (AMD EPYC).", "search over the ions' shapes, conformers and spins, with the learned potential OrbMol-v2, 2 runs (3 to 4 atoms): 12 to 26 s each on 4 vCPUs (AMD EPYC).", "ωB97X-D3(BJ) relaxations of a cation, with its vibrations, and its single points in four functionals and with spin–orbit coupling, in PySCF, 3 runs (1 to 4 atoms): 96 to 435 s each on 4 vCPUs (AMD EPYC).", "ωB97X-D3(BJ) relaxations of an anion, with its vibrations, and its single points in four functionals and with spin–orbit coupling, in PySCF, 2 runs (3 to 4 atoms): 67 to 973 s each on 4 vCPUs (AMD EPYC).", "CCSD(T) in a quadruple-zeta basis, in PySCF, 5 runs (1 to 3 atoms): 34 to 58 s each on 4 vCPUs (AMD EPYC).", "ωB97X-D3(BJ) relaxations of an anion, in PySCF (1 atoms): 20 s on 4 vCPUs (AMD EPYC).", "a repeat of two charges' ωB97M-V single points, for the orbital between them, in PySCF (4 atoms): 42 s on 4 vCPUs (AMD EPYC)."]}